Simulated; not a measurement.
{"formula": "Ra2SrReO6", "space_group": "R-3", "property": "band gap", "method": {"name": "HSE06, without phonons or spin–orbit coupling", "program": "dft", "known_error": "In our one test on a magnet of a 4d or 5d metal HSE06's gap was about 2 eV wider than the measured one, and in 44 magnetic insulators of 3d metals it missed by 0.7 eV on average."}, "notes": ["The least direct gap is taken within one spin.", "HSE06's band edges were sought on its k-mesh, at points where the ground state's bands lie at or near their edges, and where its own levels pointed to a narrower gap. So a place that symmetry doesn't fix is usually taken from those bands, and is only rough.", "HSE06 with spin–orbit coupling isn't set up here for magnets.", "Spin–orbit coupling, which is left out, may change this gap.", "An atomic sphere holds only a third to three quarters of a 4d or 5d ion's spin.", "Coordinates of k are in the reciprocal axes of the conventional cell.", "The remaining notes are on the crystal's structure and ground state.", "Nearly all the compounds of Ra from which the hull is built are copies of like elements' compounds, so a missing competing phase is likelier than usual.", "The magnetic orders were compared without spin–orbit coupling, which is strong on Re, and can change which is lowest.", "r²SCAN can choose the wrong magnetic order, or give one to a crystal that really has none."], "caution": "Some of these results are doubtful; see the notes after them.", "structure": {"cell": {"a": 6.146, "c": 14.893}, "sites": [["Ra", "6c", 0, 0, 0.2505], ["Sr", "3a", 0, 0, 0], ["Re", "3b", 0, 0, 0.5], ["O", "18f", 0.0379, 0.4932, 0.2401]], "relaxed_in": "r²SCAN", "starting_structure": "a guess, made by putting other elements into another crystal's structure, with its cell estimated from like compounds, by learned potentials and a fit to DFT's volumes"}, "values": {"band_gap_eV": 1.17, "gap_type": "between opposite spins", "valence_top_at": "zone-boundary point k = (0.5, 0, 0.5)", "conduction_bottom_at": "zone-boundary point k = (0, 0.5, 1)", "least_direct_gap_eV": 1.29, "least_direct_gap_at": "near k = (0.01, 0.36, 0.06)", "band_gap_with_spin_orbit_eV": null, "sizes_of_the_largest_moments_within_atomic_spheres_μB": {"Re": 0.45}}, "ground_state": {"method": "r²SCAN", "program": "dft", "energy_above_hull_meV_per_atom": 0, "band_gap_eV": 0.06, "band_gap_with_spin_orbit_eV": 0.0, "magnetic_order": "ferromagnetic", "kind_of_order_is_decided_in_this_method": false}, "notes_on_the_results": {"notes": ["The valence top is in the majority spin, and the conduction bottom in the other.", "HSE06 can hold up moments and open a false gap in a compound of a 4d or 5d metal that is really a metal, as many ruthenates and molybdates are.", "The remaining notes are on the crystal's structure and ground state.", "The magnetic order is undecided, since the lowest states are too close to rank with confidence.", "The Re ions lie on a symmetry axis and, by a rough count from the net moment, may have their d level partly filled, and no run started from a Jahn–Teller distortion that alternates from ion to ion. So r²SCAN could have missed a gap that needs such a distortion, or an order of the orbitals or charges."]}, "run_times": {"this_property": ["HSE06 single point with band energies, 4 runs (10 atoms, 50 k-points, spin-polarised): from 31 s (bands at 18 k-points) to 81 s (bands at 19 k-points) on 16 vCPUs, summing to 3.5 min."]}}